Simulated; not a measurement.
{"formula": "Na3AlAs2", "space_group": "Ibam", "property": "Seebeck coefficient against doping and temperature", "of": {"carriers": "holes"}, "method": {"name": "Boltzmann equation at a constant relaxation time, on r²SCAN's bands with spin–orbit coupling", "program": "The DFT code and BoltzTraP2 26.3.1", "known_error": "In our only tests with gaps over 1 eV in r²SCAN, on three oxides and TiCoSb, whose gaps reach 2.2 eV, it fell short of all 14 measured coefficients, typically by a third."}, "notes": ["BoltzTraP2 interpolated the bands from 308 k-points that symmetry leaves distinct, and misses further points near the edges by about 2 meV.", "Each mass is that of one parabolic band with as many holes and the same conductivity or Seebeck coefficient.", "The values without an axis are for grains of all orientations side by side.", "While one sign of carrier conducts, the coefficient depends on how the relaxation time changes with energy, and not on its length. The second set of values has scattering in proportion to the density of states, which in doped crystals missed measurements by more, nearly always falling short, and sometimes had the wrong sign.", "The highest power factor is sought among the dopings of 10¹⁷ to 10²¹ per cm³ that give the coefficient the carriers' own sign, and leave the Fermi level within 0.5 eV of the gap.", "Doping only moves the Fermi level in the static crystal's bands, which is crude at 10²¹ per cm³. Phonon drag and polarons are left out, and whether the crystal can be so doped or so heated isn't calculated.", "The remaining notes are on the crystal's structure and ground state.", "The gap in r²SCAN is typically 20 to 30% too narrow, by our tests."], "caution": "Some of these results are doubtful; see the notes after them.", "structure": {"cell": {"a": 6.903, "b": 13.597, "c": 6.158}, "sites": [["Na", "4a", 0, 0, 0.25], ["Na", "8j", 0.1899, 0.3114, 0], ["Al", "4b", 0.5, 0, 0.25], ["As", "8j", 0.2018, 0.6037, 0]], "relaxed_in": "r²SCAN", "starting_structure": "a calculated one from the Materials Project"}, "values": {"net_doping_per_cm3": [1e+18, 1e+19, 1e+20, 1e+21], "seebeck_coefficient_microvolt_per_K": {"300 K": [674, 476, 280, 101], "600 K": [743, 545, 347, 152], "900 K": [774, 577, 378, 180]}, "seebeck_coefficient_with_scattering_by_density_of_states_microvolt_per_K": {"300 K": [627, 429, 240, 74], "600 K": [706, 508, 310, 118], "900 K": [678, 544, 347, 151]}, "seebeck_coefficient_by_axis_microvolt_per_K": {"a": {"300 K": [684, 485, 287, 98], "600 K": [739, 541, 342, 144], "900 K": [770, 575, 376, 179]}, "b": {"300 K": [654, 456, 261, 77], "600 K": [718, 520, 322, 127], "900 K": [752, 556, 358, 162]}, "c": {"300 K": [677, 478, 283, 106], "600 K": [749, 550, 352, 158], "900 K": [778, 580, 382, 183]}}, "conductivity_over_relaxation_time_1e18_per_ohm_m_s": {"300 K": [0.021, 0.21, 2.1, 19], "600 K": [0.018, 0.18, 1.8, 17], "900 K": [0.015, 0.15, 1.5, 14]}, "conductivity_over_relaxation_time_by_axis_1e18_per_ohm_m_s": {"a": {"300 K": [0.0098, 0.098, 0.98, 9.6], "600 K": [0.0086, 0.086, 0.85, 7.7], "900 K": [0.0069, 0.069, 0.68, 6.2]}, "b": {"300 K": [0.01, 0.1, 0.97, 7.8], "600 K": [0.0072, 0.072, 0.71, 5.8], "900 K": [0.0053, 0.053, 0.52, 4.5]}, "c": {"300 K": [0.044, 0.44, 4.3, 41], "600 K": [0.039, 0.39, 3.9, 36], "900 K": [0.033, 0.33, 3.3, 30]}}, "undoped_seebeck_coefficient_microvolt_per_K": {"900 K": -632}, "undoped_seebeck_coefficient_with_scattering_by_density_of_states_microvolt_per_K": {"900 K": -778}, "undoped_seebeck_coefficient_by_axis_microvolt_per_K": {"a": {"900 K": -776}, "b": {"900 K": -770}, "c": {"900 K": -461}}, "undoped_conductivity_over_relaxation_time_1e18_per_ohm_m_s": {"900 K": 0.0011}, "undoped_conductivity_over_relaxation_time_by_axis_1e18_per_ohm_m_s": {"a": {"900 K": 0.001}, "b": {"900 K": 0.00073}, "c": {"900 K": 0.0015}}, "undoped_carriers_of_each_sign_per_cm3": {"900 K": 9800000000000000.0}, "fermi_level_below_the_valence_band_top_eV": {"300 K": [-0.14, -0.08, -0.02, 0.08], "600 K": [-0.33, -0.21, -0.09, 0.05], "900 K": [-0.55, -0.37, -0.19, 0.01]}, "conductivity_mass_in_electron_masses": {"300 K": [1.3, 1.3, 1.4, 1.4], "600 K": [1.5, 1.5, 1.6, 1.7], "900 K": [1.9, 1.9, 1.9, 2.1]}, "seebeck_mass_in_electron_masses": {"300 K": [4.1, 4.1, 4.0, 3.6], "600 K": [3.5, 3.5, 3.4, 3.1], "900 K": [2.9, 2.9, 2.9, 2.7]}, "highest_power_factor_over_relaxation_time_1e10_W_per_m_K2_s": {"300 K": 23, "600 K": 40, "900 K": 44}, "doping_at_that_power_factor_per_cm3": {"300 K": 4e+20, "600 K": 7e+20, "900 K": 9e+20}, "seebeck_coefficient_at_that_power_factor_microvolt_per_K": {"300 K": 160, "600 K": 178, "900 K": 190}, "gap_of_these_bands_eV": 1.5}, "ground_state": {"method": "r²SCAN", "program": "dft", "energy_above_hull_meV_per_atom": 0, "magnetic_order": "none"}, "notes_on_the_results": {"notes": ["The bands have a gap of 1.50 eV, against a gap of 1.50 eV without spin–orbit coupling.", "Within 0.3 eV of their top, the valence bands have maxima at a point near k = (0, 0, 0.5) (2 valleys), at the zone-boundary point k = (0.5, 0.5, 0) (one valley, 0.01 eV lower), at Γ (one valley, 0.10 eV lower) and at a point near k = (0.18, 0.01, 0) (2 valleys, 0.22 eV lower). Here k is in the reciprocal axes of the conventional cell. Valleys with a barrier of under 15 meV between them count as one.", "At 900 K and light doping, the undoped crystal's own electrons and holes shrink the second set's values, which then hang on the gap.", "The undoped values hang on the gap, and the coefficient above all on the assumption that electrons and holes have the same relaxation time. At 900 K they hold only for a perfect crystal, since a real one's defects can outnumber so few carriers. At 900 K the coefficient can be tens of μV/K off, since the sums count no state over 18 kT from the Fermi level. At 300 and 600 K the gap is too wide for the sums to give them."]}, "run_times": {"this_property": ["r²SCAN+SOC single point with band energies, 4 runs (12 atoms, 32 k-points): from 9 s (bands at 21 k-points) to 42 s (bands at 153 k-points) on 16 vCPUs (AMD EPYC), summing to 1.7 min.", "BoltzTraP2, band interpolation and Boltzmann transport (12 atoms, 10 bands, 308 irreducible k-points): 8 s on 4 vCPUs (AMD EPYC).", "BoltzTraP2, band interpolation and search for valleys (12 atoms, 10 bands, 308 irreducible k-points): 6 s on 4 vCPUs (AMD EPYC).", "Together these used 28 vCPU-minutes."]}}